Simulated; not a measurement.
{"formula": "C32H30Cu2N6O6", "space_group": "P-1", "property": "orbital make-up of the electronic states", "method": {"name": "r²SCAN+rVV10, with Löwdin's projections of the states", "program": "our DFT code", "known_error": "In our tests on 61 crystals, our DFT code and VASP agreed within 0.05 eV on a centre and 1 point on a share nine times in ten, but another choice of orbitals often changes a share by 10 to 60% of itself, and typically moves a centre by 0.1 eV, or by 0.3 for an early metal's d and 0.7 for a metal's p."}, "notes": ["Our DFT code projects the states on free atoms' orbitals, made orthogonal by Löwdin's method, and our own script averages over energy, so counts and shares are approximate.", "A shell's centre is the mean energy of the middle 80% of its filled states, over all its element's atoms, and its marks are the means around their 10% and 90% points. Its count includes its share of the bonds, so a formally empty shell has one too.", "Energies are from the valence-band top, and states are counted down to −12 eV. A shell may have gaps between its marks, so its centre is a mean and needn't be a level. Weight in a distant band can pull a mark far out, and the centre too.", "The shares of the highest filled and the lowest empty state are means over any states that are degenerate with them. Those within 0.3 eV can differ, since a flatter band nearby can outweigh that state.", "The rest of the states lies in shells that aren't named, such as most elements' outer s, or in no orbital, as between the atoms. Most metals' empty p shells aren't projected on, so their neighbours' counts and shares take in part of that weight.", "The remaining notes are on the crystal's structure and ground state.", "r²SCAN binds monovalent Cu in oxides too weakly against divalent Cu and the metal, by about 0.1 eV for each Cu atom in our test against measurement. So it makes Cu₂O unstable against CuO and Cu, though the real one is stable.", "Without a U, the gap in r²SCAN+rVV10 of a compound with moments on an open d shell can be several times too narrow.", "r²SCAN+rVV10 can choose the wrong magnetic order, or give one to a crystal that really has none."], "caution": "Some of these results are doubtful; see the notes after them.", "values": {"filled_shells": {"N 2p": {"electrons_per_atom": 3.5, "centre_eV": -5.06, "lower_mark_eV": -9.2, "upper_mark_eV": -1.5}, "H 1s": {"electrons_per_atom": 0.6, "centre_eV": -6.46, "lower_mark_eV": -10.2, "upper_mark_eV": -3.8}, "Cu 3d": {"electrons_per_atom": 9.3, "centre_eV": -2.67, "lower_mark_eV": -5.1, "upper_mark_eV": -1.2}, "C 2p": {"electrons_per_atom": 2.6, "centre_eV": -5.84, "lower_mark_eV": -9.7, "upper_mark_eV": -2.2}, "O 2p": {"electrons_per_atom": 4.7, "centre_eV": -4.66, "lower_mark_eV": -9.3, "upper_mark_eV": -1.6}}, "shares_within_0.3_eV_of_the_valence_band_top_percent": {"Cu 3d": 34, "N 2p": 30, "O 2p": 17, "C 2p": 6, "H 1s": 2, "the rest": 11}, "shares_within_0.3_eV_of_the_conduction_band_bottom_percent": {"Cu 3d": 53, "N 2p": 20, "O 2p": 9, "C 2p": 6, "H 1s": 2, "the rest": 11}, "shares_of_the_highest_filled_state_percent": {"Cu 3d": 33, "N 2p": 30, "O 2p": 17, "C 2p": 6, "H 1s": 2, "the rest": 11}, "shares_of_the_lowest_empty_state_percent": {"Cu 3d": 53, "N 2p": 20, "O 2p": 9, "C 2p": 6, "H 1s": 2, "the rest": 11}}, "structure": {"cell": {"a": 7.024, "b": 10.756, "c": 11.129, "alpha": 115.36, "beta": 102.85, "gamma": 96.34}, "sites": [["N", "2i", 0.1003, 0.2666, 0.9266], ["N", "2i", 0.1203, 0.4676, 0.8613], ["N", "2i", 0.3737, 0.3925, 0.1626], ["H", "1a", 0, 0, 0], ["H", "1h", 0.5, 0.5, 0.5], ["H", "2i", 0.0276, 0.866, 0.2881], ["H", "2i", 0.084, 0.6733, 0.7049], ["H", "2i", 0.1273, 0.0906, 0.3597], ["H", "2i", 0.1748, 0.5453, 0.48], ["H", "2i", 0.2006, 0.7957, 0.2], ["H", "2i", 0.1906, 0.9709, 0.5105], ["H", "2i", 0.2118, 0.2463, 0.2046], ["H", "2i", 0.2413, 0.7514, 0.437], ["H", "2i", 0.2666, 0.671, 0.9253], ["H", "2i", 0.2769, 0.3423, 0.4594], ["H", "2i", 0.3527, 0.0459, 0.0842], ["H", "2i", 0.398, 0.1099, 0.7564], ["H", "2i", 0.4517, 0.8047, 0.7927], ["H", "2i", 0.491, 0.1456, 0.0263], ["Cu", "2i", 0.2796, 0.4475, 0.0213], ["C", "2i", 0.0185, 0.65, 0.2363], ["C", "2i", 0.0466, 0.7717, 0.2038], ["C", "2i", 0.0518, 0.5804, 0.719], ["C", "2i", 0.0905, 0.541, 0.3835], ["C", "2i", 0.1112, 0.1871, 0.9872], ["C", "2i", 0.1276, 0.6568, 0.3603], ["C", "2i", 0.1534, 0.5808, 0.8408], ["C", "2i", 0.2189, 0.1489, 0.4679], ["C", "2i", 0.2555, 0.0826, 0.5518], ["C", "2i", 0.2786, 0.2472, 0.1246], ["C", "2i", 0.3042, 0.2914, 0.5247], ["C", "2i", 0.3711, 0.1594, 0.6893], ["C", "2i", 0.4279, 0.1521, 0.1094], ["C", "2i", 0.4274, 0.373, 0.6631], ["C", "2i", 0.4578, 0.3058, 0.7502], ["C", "2i", 0.4801, 0.4783, 0.2925], ["O", "2i", 0.0068, 0.9357, 0.0656], ["O", "2i", 0.4405, 0.6318, 0.1171], ["O", "2i", 0.4948, 0.5692, 0.6168]], "relaxed_in": "r²SCAN+rVV10", "starting_structure": "a measured one from the Crystallography Open Database"}, "ground_state": {"method": "r²SCAN+rVV10", "program": "our DFT code", "energy_above_hull_meV_per_atom": 196, "magnetic_order": "antiferromagnetic"}, "notes_on_the_results": {"notes": ["What a shell has below the lowest energy that is counted, as in the 2s bands of N, O and F, is left out, so its count can be short. That limit may run through a band here, so the marks and centres of H 1s may depend on it.", "The remaining notes are on the crystal's structure and ground state.", "Its volume ends 6% smaller than in the measured structure from which it began. The calculation leaves out thermal and zero-point expansion."]}, "run_times": {"this_property": ["Our DFT code, r²SCAN+rVV10 single point with density of states (76 atoms, 36 k-points, 324-point k-mesh for the density of states, spin-polarised): 15 min on 16 vCPUs (AMD EPYC)."]}}